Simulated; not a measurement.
{"formula": "MnZrSe3", "space_group": "C2/m", "property": "magnetic ordering temperature, exchange couplings and magnons", "method": {"name": "r²SCAN fit to collinear orders' energies, with a classical Monte Carlo", "program": "The DFT code and UppASD 6.0.2", "known_error": "On insulators in our tests, it came within a quarter of the measured ordering temperature for 8 of 17, and was mostly too high."}, "notes": ["These values belong to the calculated collinear order, which may well not be the real one, and another order would have others.", "The couplings are from the energies of collinear orders, with the relaxed crystal held. 19 runs were made, in cells of up to 20 atoms. The k-meshes have 40 to 80 points.", "The Curie–Weiss temperature is much rougher than an ordering temperature, and can have the wrong sign where couplings compete.", "With the same couplings, quantum spins S would have mean-field and Curie–Weiss temperatures (S + 1)/S times as large as these classical ones.", "For Cr, Mn, Fe and Ni, r²SCAN's couplings are about 1.2 to 2.2 times too strong (judging by Alaei et al., arXiv:2504.15764). Classical spins order too low, which partly hides that in the temperature.", "The remaining notes are on the crystal's structure and ground state.", "r²SCAN can choose the wrong magnetic order, or give one to a crystal that really has none."], "caution": "Some of these results are doubtful; see the notes after them.", "values": {"neel_temperature_K": null}, "structure": {"cell": {"a": 6.604, "b": 11.887, "c": 6.619, "beta": 109.81}, "sites": [["Mn", "4g", 0, 0.1636, 0], ["Zr", "4h", 0, 0.3391, 0.5], ["Se", "4i", 0.2522, 0, 0.2524], ["Se", "8j", 0.2459, 0.3201, 0.2496]], "relaxed_in": "r²SCAN", "starting_structure": "a calculated one from the Alexandria database"}, "ground_state": {"method": "r²SCAN", "program": "dft", "energy_above_hull_meV_per_atom": 85, "magnetic_order": "antiferromagnetic"}, "notes_on_the_results": {"notes": ["The fit is too poor for any of the figures below to be given as a value. Such a misfit comes from couplings of more than two spins, from orbitals that are filled differently in different orders, or from longer couplings than could be fitted.", "They are fitted to E = −Σ J e·e over pairs of unit vectors, so a positive J favours parallel spins. There are 7 couplings, out to 7.6 Å, which take in those of longer bonds. Of the couplings, 3 are too small to tell from none, and taken as none. The fit misses the energies by 2.0 meV per spin, where those energies span 14 meV per spin. The spins are Mn 5.0 μB, by the orders' net moments.", "The chief couplings in meV, each with the first atom's number of such neighbours and how their spins lie: Mn–Mn −2.67 (2 at 3.89 Å, half opposed), +2.36 (1 at 3.89 Å, parallel), −1.60 (2 at 6.64 Å, half opposed), −2.83 (2 at 7.60 Å, opposed).", "All of one atom's couplings add up to: Mn +8.03 meV. In such a sum each counts as positive where it favours this order. In the model, parallel spins lie 9.9 meV per spin above this order, with the structure held.", "Cooled in UppASD, the model ends in a spiral or canted state, 1.1 meV per spin below this order. That gain is 21.9% of the cooled state's energy. In that state the Mn–Mn pairs at 3.89 Å that are parallel in this order have a mean cosine of +0.08, and the Mn–Mn pairs at 6.64 Å that are opposed in this order have a mean cosine of +0.49. The gain is under twice what the fit misses its own energies by, so it doesn't show which state is really lower.", "In a classical Monte Carlo (UppASD) the cooled state orders at 19 K, against 40 K in mean field. That state isn't the collinear order that was calculated. The Curie–Weiss temperature is −46 K for these classical spins.", "The remaining notes are on the crystal's structure and ground state.", "Without a U, the gap in r²SCAN of a compound with moments on an open d shell can be several times too narrow."]}, "run_times": {"this_property": ["r²SCAN single point, 17 runs (20 atoms, spin-polarised): from 9 s (40 k-points) to 70 s (48 k-points) on 16 vCPUs, summing to 7.1 min.", "r²SCAN single point, 2 runs (10 atoms, 80 k-points, spin-polarised): 18 to 30 s each on 4 vCPUs (Intel Xeon).", "UppASD, classical Heisenberg Monte Carlo temperature scan with the model's ground state (4 spins and 14 couplings per cell, supercells of some thousands of spins): 23 s on 16 vCPUs (Intel Xeon).", "Together these used 2.0 vCPU-hours."]}}